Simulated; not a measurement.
{"series": "Responses to fields and strains: ZnO with n Ca on cation sites, in a cell of 48 formula units, as a film at +2% strain", "what_changes": "the number n", "about": "These values are gathered from the members' own records, and the series may have further members that aren't given here. A pair of members is compared in the methods that have both. The methods disagree on it if two put it in opposite orders, each by more than any stated margin, and it's otherwise too close to tell if one is within that margin. Signs are counted likewise. A percentage is null where the mean size is within the margin. Agreement between methods doesn't show that they're right.", "quantities": [{"quantity": "the wurtzite phase's static permittivity along c", "methods_and_checks": ["DFT, for one domain at 0 K, from structures that the learned potential PET-MAD proposed. Each functional has its own relaxations. Against measurements, the static permittivity of stress-free cells in r²SCAN+rVV10 had errors of +12 to +18% (2 values) in ZnO and its alloys."], "members": [{"member": "n = 0 (Zn48O48)", "r²SCAN+rVV10": 10.07, "r²SCAN": 10.16, "PBEsol": 11.36, "LDA": 10.59}, {"member": "n = 4 (Zn44Ca4O48)", "r²SCAN+rVV10": 10.44, "r²SCAN": 10.54, "PBEsol": 11.5, "LDA": 10.82}, {"member": "n = 12 (Zn36Ca12O48)", "r²SCAN+rVV10": 11.09, "r²SCAN": 11.25, "PBEsol": 12.11, "LDA": 11.43}], "agreement": {"margin": 0.05, "all methods": {"on_each_member's_sign": {"agree": 3, "disagree": 0}, "on_each_pair's_order": {"agree": 3, "disagree": 0}}, "r²SCAN against r²SCAN+rVV10": {"on_each_member's_sign": {"agree": 3, "disagree": 0}, "on_each_pair's_order": {"agree": 3, "disagree": 0}, "mean_difference": 0.117, "mean_absolute_difference_as_percent_of_the_mean_size": 1.1, "mean_absolute_difference_in_changes_between_members_as_percent_of_their_mean_size": 6.9}, "PBEsol against r²SCAN+rVV10": {"on_each_member's_sign": {"agree": 3, "disagree": 0}, "on_each_pair's_order": {"agree": 3, "disagree": 0}, "mean_difference": 1.12, "mean_absolute_difference_as_percent_of_the_mean_size": 10.7, "mean_absolute_difference_in_changes_between_members_as_percent_of_their_mean_size": 26.5}, "LDA against r²SCAN+rVV10": {"on_each_member's_sign": {"agree": 3, "disagree": 0}, "on_each_pair's_order": {"agree": 3, "disagree": 0}, "mean_difference": 0.413, "mean_absolute_difference_as_percent_of_the_mean_size": 3.9, "mean_absolute_difference_in_changes_between_members_as_percent_of_their_mean_size": 17.6}}}, {"quantity": "the wurtzite phase's e33, in C/m²", "methods_and_checks": ["DFT, for one domain at 0 K, from structures that the learned potential PET-MAD proposed. Each functional has its own relaxations. Against measurements, the constants e of stress-free cells in r²SCAN+rVV10 had errors of +9 to +43% (3 values) in ZnO and its alloys."], "members": [{"member": "n = 0 (Zn48O48)", "r²SCAN+rVV10": 1.63, "r²SCAN": 1.57, "PBEsol": 1.53, "LDA": 1.6}, {"member": "n = 4 (Zn44Ca4O48)", "r²SCAN+rVV10": 1.84, "r²SCAN": 1.77, "PBEsol": 1.75, "LDA": 1.84}, {"member": "n = 12 (Zn36Ca12O48)", "r²SCAN+rVV10": 1.95, "r²SCAN": 1.9, "PBEsol": 1.94, "LDA": 2.0}], "agreement": {"margin": 0.015, "all methods": {"on_each_member's_sign": {"agree": 3, "disagree": 0}, "on_each_pair's_order": {"agree": 3, "disagree": 0}}, "r²SCAN against r²SCAN+rVV10": {"on_each_member's_sign": {"agree": 3, "disagree": 0}, "on_each_pair's_order": {"agree": 3, "disagree": 0}, "mean_difference": -0.06, "mean_absolute_difference_as_percent_of_the_mean_size": 3.3, "mean_absolute_difference_in_changes_between_members_as_percent_of_their_mean_size": 6.3}, "PBEsol against r²SCAN+rVV10": {"on_each_member's_sign": {"agree": 3, "disagree": 0}, "on_each_pair's_order": {"agree": 3, "disagree": 0}, "mean_difference": -0.0667, "mean_absolute_difference_as_percent_of_the_mean_size": 3.7, "mean_absolute_difference_in_changes_between_members_as_percent_of_their_mean_size": 28.1}, "LDA against r²SCAN+rVV10": {"on_each_member's_sign": {"agree": 3, "disagree": 0}, "on_each_pair's_order": {"agree": 3, "disagree": 0}, "mean_difference": 0.00667, "mean_absolute_difference_as_percent_of_the_mean_size": 1.5, "mean_absolute_difference_in_changes_between_members_as_percent_of_their_mean_size": 25.0}}}, {"quantity": "the wurtzite phase's d33 with its plane clamped, in pm/V", "methods_and_checks": ["DFT, for one domain at 0 K, from structures that the learned potential PET-MAD proposed. Each functional has its own relaxations. Against measurements, the constants d of stress-free cells in r²SCAN+rVV10 had errors of +71 to +122% (2 values) in ZnO and its alloys."], "members": [{"member": "n = 0 (Zn48O48)", "r²SCAN+rVV10": 9.01, "r²SCAN": 8.68, "PBEsol": 8.55, "LDA": 8.14}, {"member": "n = 4 (Zn44Ca4O48)", "r²SCAN+rVV10": 12.07, "r²SCAN": 11.64, "PBEsol": 11.7, "LDA": 11.3}, {"member": "n = 12 (Zn36Ca12O48)", "r²SCAN+rVV10": 15.4, "r²SCAN": 15.1, "PBEsol": 16.09, "LDA": 15.11}], "agreement": {"margin": 0.05, "all methods": {"on_each_member's_sign": {"agree": 3, "disagree": 0}, "on_each_pair's_order": {"agree": 3, "disagree": 0}}, "r²SCAN against r²SCAN+rVV10": {"on_each_member's_sign": {"agree": 3, "disagree": 0}, "on_each_pair's_order": {"agree": 3, "disagree": 0}, "mean_difference": -0.353, "mean_absolute_difference_as_percent_of_the_mean_size": 2.9, "mean_absolute_difference_in_changes_between_members_as_percent_of_their_mean_size": 2.0}, "PBEsol against r²SCAN+rVV10": {"on_each_member's_sign": {"agree": 3, "disagree": 0}, "on_each_pair's_order": {"agree": 3, "disagree": 0}, "mean_difference": -0.0467, "mean_absolute_difference_as_percent_of_the_mean_size": 4.2, "mean_absolute_difference_in_changes_between_members_as_percent_of_their_mean_size": 18.0}, "LDA against r²SCAN+rVV10": {"on_each_member's_sign": {"agree": 3, "disagree": 0}, "on_each_pair's_order": {"agree": 3, "disagree": 0}, "mean_difference": -0.643, "mean_absolute_difference_as_percent_of_the_mean_size": 5.3, "mean_absolute_difference_in_changes_between_members_as_percent_of_their_mean_size": 9.1}}}, {"quantity": "the wurtzite phase's thickness coupling kt², in %", "methods_and_checks": ["DFT, for one domain at 0 K, from structures that the learned potential PET-MAD proposed. Each functional has its own relaxations. This quantity wasn't checked against measurements in ZnO."], "members": [{"member": "n = 0 (Zn48O48)", "r²SCAN+rVV10": 14.1, "r²SCAN": 13.2, "PBEsol": 11.5, "LDA": 12.2}, {"member": "n = 4 (Zn44Ca4O48)", "r²SCAN+rVV10": 19.4, "r²SCAN": 18.1, "PBEsol": 16.7, "LDA": 17.8}, {"member": "n = 12 (Zn36Ca12O48)", "r²SCAN+rVV10": 23.4, "r²SCAN": 22.3, "PBEsol": 22.5, "LDA": 23.0}], "agreement": {"margin": 0.15, "all methods": {"on_each_member's_sign": {"agree": 3, "disagree": 0}, "on_each_pair's_order": {"agree": 3, "disagree": 0}}, "r²SCAN against r²SCAN+rVV10": {"on_each_member's_sign": {"agree": 3, "disagree": 0}, "on_each_pair's_order": {"agree": 3, "disagree": 0}, "mean_difference": -1.1, "mean_absolute_difference_as_percent_of_the_mean_size": 5.8, "mean_absolute_difference_in_changes_between_members_as_percent_of_their_mean_size": 4.3}, "PBEsol against r²SCAN+rVV10": {"on_each_member's_sign": {"agree": 3, "disagree": 0}, "on_each_pair's_order": {"agree": 3, "disagree": 0}, "mean_difference": -2.07, "mean_absolute_difference_as_percent_of_the_mean_size": 10.9, "mean_absolute_difference_in_changes_between_members_as_percent_of_their_mean_size": 19.4}, "LDA against r²SCAN+rVV10": {"on_each_member's_sign": {"agree": 3, "disagree": 0}, "on_each_pair's_order": {"agree": 3, "disagree": 0}, "mean_difference": -1.3, "mean_absolute_difference_as_percent_of_the_mean_size": 6.9, "mean_absolute_difference_in_changes_between_members_as_percent_of_their_mean_size": 16.1}}}, {"quantity": "the wurtzite phase's C33, in GPa", "methods_and_checks": ["DFT, for one domain at 0 K, from structures that the learned potential PET-MAD proposed. Each functional has its own relaxations. Against measurements, the stiffness of stress-free cells in r²SCAN+rVV10 had errors of −19 to +14% (5 values) in ZnO and its alloys."], "members": [{"member": "n = 0 (Zn48O48)", "r²SCAN+rVV10": 181.0, "r²SCAN": 181.0, "PBEsol": 179.0, "LDA": 197.0}, {"member": "n = 4 (Zn44Ca4O48)", "r²SCAN+rVV10": 153.0, "r²SCAN": 152.0, "PBEsol": 149.0, "LDA": 163.0}, {"member": "n = 12 (Zn36Ca12O48)", "r²SCAN+rVV10": 126.0, "r²SCAN": 126.0, "PBEsol": 120.0, "LDA": 133.0}], "agreement": {"margin": 1.5, "all methods": {"on_each_member's_sign": {"agree": 3, "disagree": 0}, "on_each_pair's_order": {"agree": 3, "disagree": 0}}, "r²SCAN against r²SCAN+rVV10": {"on_each_member's_sign": {"agree": 3, "disagree": 0}, "on_each_pair's_order": {"agree": 3, "disagree": 0}, "mean_difference": -0.333, "mean_absolute_difference_as_percent_of_the_mean_size": 0.2, "mean_absolute_difference_in_changes_between_members_as_percent_of_their_mean_size": 1.8}, "PBEsol against r²SCAN+rVV10": {"on_each_member's_sign": {"agree": 3, "disagree": 0}, "on_each_pair's_order": {"agree": 3, "disagree": 0}, "mean_difference": -4.0, "mean_absolute_difference_as_percent_of_the_mean_size": 2.6, "mean_absolute_difference_in_changes_between_members_as_percent_of_their_mean_size": 7.3}, "LDA against r²SCAN+rVV10": {"on_each_member's_sign": {"agree": 3, "disagree": 0}, "on_each_pair's_order": {"agree": 3, "disagree": 0}, "mean_difference": 11.0, "mean_absolute_difference_as_percent_of_the_mean_size": 7.2, "mean_absolute_difference_in_changes_between_members_as_percent_of_their_mean_size": 16.4}}}]}